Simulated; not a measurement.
{"material": "amorphous Mg₀.₆Ti₀.₄O₁.₄ on 4H-SiC", "family": "amorphous insulators on GaN and silicon carbide", "design": {"channel": "4H-SiC", "host": "Mg", "guest": "Ti", "share": 0.4, "nitrogen": 0}, "what": "one periodic stack of amorphous Mg₀.₆Ti₀.₄O₁.₄ and 4H-SiC(0001), with two interfaces", "formula": "Mg27Ti18C120H24O75Si120", "method": "Quenched from the melt with the learned potential PET-MAD, and partly relaxed in r²SCAN with the channel's inner planes held. The barriers use this stack's line-up, HSE06 edges for the channel, and dielectric-dependent PBE0 edges for the vibrating glass. The channel is two mirrored halves, whose backs are capped with hydrogen and face each other across a gap.", "check_against_measurements": {"summary": "Barriers for holes were compared with 18 photoemission values from three groups, mostly of simple oxides on GaN. A change of insulator within one group's values was 0.63 eV off, against 1.03 eV for predicting no change, but among the metal oxides alone it was hardly better than predicting no change. Barriers for electrons failed the same check (1.6 eV off, no better than no change), and oxynitrides, the interface's own dipole and the other properties are unchecked.", "properties": {"barrier for holes": {"bar": "missed, with an error in a change of 0.63 eV, where 0.5 was allowed and predicting no change gives 1.03", "least_change_taken_as_resolved": "0.65 eV"}}, "failed": {"barrier for electrons": "an error in a change of 1.63 eV, against a bar of 0.50 and 1.60 for predicting no change"}}, "known_limit": "Against 12 measured cases on GaN and SiC, ten of this method's conduction edges were within about 0.8 eV, as often high as low. MgO's was about 3 eV too low, and that of an oxide of Al and Ti 1.5 eV too high. So a change in the barrier for electrons between insulators was no better than predicting none.", "caveats": ["By our own rule, a cell is partly crystallised if its cations' strongest Bragg peak is over half a perfect crystal's. Glassy ones have 0.15 to 0.4 of it, and some lie between.", "The hybrid's gaps of these glasses can miss those of real films by about 2 eV either way. Silica's is 9.9 eV against a measured 8.9 (Afanas'ev and Stesmans, 2000), and MgO's barriers on GaN are 2.3 eV for holes and 0.1 for electrons, against a measured 1.2 and 2.8 (Supardan and colleagues, 2019)."], "why_null": "On GaN, this method put the conduction edge about 3 eV too low for MgO, and 1.5 eV too high for an oxide of Al and Ti, so it gives no barrier for electrons for insulators like those.", "quench_ps": 14.4, "partly_crystallised": false, "strongest_bragg_peak_of_the_cations": 0.452, "barriers_ev": {"electrons": null, "holes": 2.227}, "r2scan_gap_at_one_k_point_ev": 2.119, "largest_force_left_ev_angstrom": 0.416, "structure_from_learned_potential": {"lattice_angstrom": [[9.228, 5.328, 0.0], [-9.228, 5.328, 0.0], [0.0, 0.0, 43.425]], "sites_fractional": [["Si", 0.9999, 0.5032, 0.632], ["Si", 0.1659, 0.8354, 0.6311], ["Si", 0.9997, 0.001, 0.6319], ["Si", 0.1622, 0.3337, 0.6326], ["Si", 0.3322, 0.6683, 0.6314], ["Si", 0.3314, 0.1682, 0.6305], ["Si", 0.4975, 0.5023, 0.6306], ["Si", 0.6653, 0.8339, 0.6316], ["Si", 0.5004, 0.0032, 0.6316], ["Si", 0.6639, 0.333, 0.631], ["Si", 0.832, 0.6684, 0.6312], ["Si", 0.8317, 0.1658, 0.6328], ["C", 0.167, 0.6695, 0.6167], ["C", 0.333, 0.0017, 0.6169], ["C", 0.1645, 0.1682, 0.6172], ["C", 0.3297, 0.5001, 0.6171], ["C", 0.4994, 0.8353, 0.6172], ["C", 0.4981, 0.3349, 0.6165], ["C", 0.6654, 0.6679, 0.6167], ["C", 0.8329, 0.9998, 0.6173], ["C", 0.6665, 0.1677, 0.617], ["C", 0.8316, 0.5008, 0.6173], ["C", 0.9994, 0.8348, 0.6169], ["C", 0.9976, 0.3341, 0.6177], ["Si", 0.1668, 0.6672, 0.5733], ["Si", 0.3333, 0.0001, 0.5732], ["Si", 0.166, 0.167, 0.5734], ["Si", 0.3322, 0.4998, 0.5733], ["Si", 0.4999, 0.8338, 0.5734], ["Si", 0.4996, 0.3336, 0.573], ["Si", 0.6665, 0.667, 0.5731], ["Si", 0.8333, 0.9999, 0.5736], ["Si", 0.6669, 0.1668, 0.5734], ["Si", 0.833, 0.5, 0.5734], ["Si", 0.9998, 0.8336, 0.5732], ["Si", 0.9995, 0.3333, 0.5738], ["C", 0.1667, 0.5, 0.5587], ["C", 0.3333, 0.8333, 0.5587], ["C", 0.1667, 1.0, 0.5587], ["C", 0.3333, 0.3333, 0.5587], ["C", 0.5, 0.6667, 0.5587], ["C", 0.5, 0.1667, 0.5587], ["C", 0.6667, 0.5, 0.5587], ["C", 0.8333, 0.8333, 0.5587], ["C", 0.6667, 1.0, 0.5587], ["C", 0.8333, 0.3333, 0.5587], ["C", 0.0, 0.6667, 0.5587], ["C", 0.0, 0.1667, 0.5587], ["Si", 0.1667, 0.5, 0.5151], ["Si", 0.3333, 0.8333, 0.5151], ["Si", 0.1667, 1.0, 0.5151], ["Si", 0.3333, 0.3333, 0.5151], ["Si", 0.5, 0.6667, 0.5151], ["Si", 0.5, 0.1667, 0.5151], ["Si", 0.6667, 0.5, 0.5151], ["Si", 0.8333, 0.8333, 0.5151], ["Si", 0.6667, 1.0, 0.5151], ["Si", 0.8333, 0.3333, 0.5151], ["Si", 0.0, 0.6667, 0.5151], ["Si", 0.0, 0.1667, 0.5151], ["C", 0.1667, 0.6667, 0.5006], ["C", 0.3333, 0.0, 0.5006], ["C", 0.1667, 0.1667, 0.5006], ["C", 0.3333, 0.5, 0.5006], ["C", 0.5, 0.8333, 0.5006], ["C", 0.5, 0.3333, 0.5006], ["C", 0.6667, 0.6667, 0.5006], ["C", 0.8333, 0.0, 0.5006], ["C", 0.6667, 0.1667, 0.5006], ["C", 0.8333, 0.5, 0.5006], ["C", 0.0, 0.8333, 0.5006], ["C", 0.0, 0.3333, 0.5006], ["Si", 0.1667, 0.6667, 0.4571], ["Si", 0.3333, 0.0, 0.4571], ["Si", 0.1667, 0.1667, 0.4571], ["Si", 0.3333, 0.5, 0.4571], ["Si", 0.5, 0.8333, 0.4571], ["Si", 0.5, 0.3333, 0.4571], ["Si", 0.6667, 0.6667, 0.4571], ["Si", 0.8333, 0.0, 0.4571], ["Si", 0.6667, 0.1667, 0.4571], ["Si", 0.8333, 0.5, 0.4571], ["Si", 0.0, 0.8333, 0.4571], ["Si", 0.0, 0.3333, 0.4571], ["C", 1.0, 0.5, 0.4428], ["C", 0.1667, 0.8333, 0.4428], ["C", 0.0, 0.0, 0.4428], ["C", 0.1667, 0.3333, 0.4428], ["C", 0.3333, 0.6667, 0.4428], ["C", 0.3333, 0.1667, 0.4428], ["C", 0.5, 0.5, 0.4428], ["C", 0.6667, 0.8333, 0.4428], ["C", 0.5, 1.0, 0.4428], ["C", 0.6667, 0.3333, 0.4428], ["C", 0.8333, 0.6667, 0.4428], ["C", 0.8333, 0.1667, 0.4428], ["Si", 1.0, 0.5, 0.3991], ["Si", 0.1667, 0.8333, 0.3991], ["Si", 0.0, 0.0, 0.3991], ["Si", 0.1667, 0.3333, 0.3991], ["Si", 0.3333, 0.6667, 0.3991], ["Si", 0.3333, 0.1667, 0.3991], ["Si", 0.5, 0.5, 0.3991], ["Si", 0.6667, 0.8333, 0.3991], ["Si", 0.5, 1.0, 0.3991], ["Si", 0.6667, 0.3333, 0.3991], ["Si", 0.8333, 0.6667, 0.3991], ["Si", 0.8333, 0.1667, 0.3991], ["C", 0.1667, 0.6667, 0.3846], ["C", 0.3333, 0.0, 0.3846], ["C", 0.1667, 0.1667, 0.3846], ["C", 0.3333, 0.5, 0.3846], ["C", 0.5, 0.8333, 0.3846], ["C", 0.5, 0.3333, 0.3846], ["C", 0.6667, 0.6667, 0.3846], ["C", 0.8333, 0.0, 0.3846], ["C", 0.6667, 0.1667, 0.3846], ["C", 0.8333, 0.5, 0.3846], ["C", 0.0, 0.8333, 0.3846], ["C", 0.0, 0.3333, 0.3846], ["H", 0.1667, 0.6667, 0.36], ["H", 0.3333, 0.0, 0.36], ["H", 0.1667, 0.1667, 0.36], ["H", 0.3333, 0.5, 0.36], ["H", 0.5, 0.8333, 0.36], ["H", 0.5, 0.3333, 0.36], ["H", 0.6667, 0.6667, 0.36], ["H", 0.8333, 0.0, 0.36], ["H", 0.6667, 0.1667, 0.36], ["H", 0.8333, 0.5, 0.36], ["H", 0.0, 0.8333, 0.36], ["H", 0.0, 0.3333, 0.36], ["Si", 0.0041, 0.5018, 0.9992], ["Si", 0.1694, 0.836, 0.0009], ["Si", 0.0005, 1.0, 0.0007], ["Si", 0.168, 0.333, 0.9999], ["Si", 0.3353, 0.6684, 0.9989], ["Si", 0.3349, 0.1675, 0.9989], ["Si", 0.5047, 0.5058, 0.0002], ["Si", 0.6727, 0.8394, 0.0003], ["Si", 0.5012, 0.0048, 0.9995], ["Si", 0.6708, 0.337, 0.9983], ["Si", 0.8367, 0.6701, 0.9997], ["Si", 0.8367, 0.1704, 0.9997], ["C", 0.1691, 0.6683, 0.0142], ["C", 0.3352, 0.0026, 0.0147], ["C", 0.1684, 0.1674, 0.0141], ["C", 0.3349, 0.5012, 0.014], ["C", 0.5021, 0.8363, 0.0132], ["C", 0.5025, 0.3357, 0.0131], ["C", 0.671, 0.6708, 0.0145], ["C", 0.8372, 0.0049, 0.0149], ["C", 0.6693, 0.1696, 0.0138], ["C", 0.8369, 0.503, 0.0136], ["C", 0.0017, 0.8347, 0.0148], ["C", 0.003, 0.3358, 0.0141], ["Si", 0.1669, 0.6667, 0.0578], ["Si", 0.3338, 0.0006, 0.058], ["Si", 0.1671, 0.1668, 0.0578], ["Si", 0.3334, 0.5001, 0.0577], ["Si", 0.5001, 0.8339, 0.0574], ["Si", 0.5004, 0.3335, 0.0573], ["Si", 0.6675, 0.6673, 0.058], ["Si", 0.834, 0.0011, 0.0582], ["Si", 0.667, 0.1672, 0.0576], ["Si", 0.8339, 0.5005, 0.0575], ["Si", 0.0, 0.8333, 0.0582], ["Si", 0.0004, 0.3338, 0.0579], ["C", 0.1667, 0.5, 0.0724], ["C", 0.3333, 0.8333, 0.0724], ["C", 0.1667, 1.0, 0.0724], ["C", 0.3333, 0.3333, 0.0724], ["C", 0.5, 0.6667, 0.0724], ["C", 0.5, 0.1667, 0.0724], ["C", 0.6667, 0.5, 0.0724], ["C", 0.8333, 0.8333, 0.0724], ["C", 0.6667, 1.0, 0.0724], ["C", 0.8333, 0.3333, 0.0724], ["C", 0.0, 0.6667, 0.0724], ["C", 0.0, 0.1667, 0.0724], ["Si", 0.1667, 0.5, 0.116], ["Si", 0.3333, 0.8333, 0.116], ["Si", 0.1667, 1.0, 0.116], ["Si", 0.3333, 0.3333, 0.116], ["Si", 0.5, 0.6667, 0.116], ["Si", 0.5, 0.1667, 0.116], ["Si", 0.6667, 0.5, 0.116], ["Si", 0.8333, 0.8333, 0.116], ["Si", 0.6667, 1.0, 0.116], ["Si", 0.8333, 0.3333, 0.116], ["Si", 0.0, 0.6667, 0.116], ["Si", 0.0, 0.1667, 0.116], ["C", 0.1667, 0.6667, 0.1305], ["C", 0.3333, 0.0, 0.1305], ["C", 0.1667, 0.1667, 0.1305], ["C", 0.3333, 0.5, 0.1305], ["C", 0.5, 0.8333, 0.1305], ["C", 0.5, 0.3333, 0.1305], ["C", 0.6667, 0.6667, 0.1305], ["C", 0.8333, 0.0, 0.1305], ["C", 0.6667, 0.1667, 0.1305], ["C", 0.8333, 0.5, 0.1305], ["C", 0.0, 0.8333, 0.1305], ["C", 0.0, 0.3333, 0.1305], ["Si", 0.1667, 0.6667, 0.174], ["Si", 0.3333, 0.0, 0.174], ["Si", 0.1667, 0.1667, 0.174], ["Si", 0.3333, 0.5, 0.174], ["Si", 0.5, 0.8333, 0.174], ["Si", 0.5, 0.3333, 0.174], ["Si", 0.6667, 0.6667, 0.174], ["Si", 0.8333, 0.0, 0.174], ["Si", 0.6667, 0.1667, 0.174], ["Si", 0.8333, 0.5, 0.174], ["Si", 0.0, 0.8333, 0.174], ["Si", 0.0, 0.3333, 0.174], ["C", 1.0, 0.5, 0.1883], ["C", 0.1667, 0.8333, 0.1883], ["C", 0.0, 0.0, 0.1883], ["C", 0.1667, 0.3333, 0.1883], ["C", 0.3333, 0.6667, 0.1883], ["C", 0.3333, 0.1667, 0.1883], ["C", 0.5, 0.5, 0.1883], ["C", 0.6667, 0.8333, 0.1883], ["C", 0.5, 1.0, 0.1883], ["C", 0.6667, 0.3333, 0.1883], ["C", 0.8333, 0.6667, 0.1883], ["C", 0.8333, 0.1667, 0.1883], ["Si", 1.0, 0.5, 0.2319], ["Si", 0.1667, 0.8333, 0.2319], ["Si", 0.0, 0.0, 0.2319], ["Si", 0.1667, 0.3333, 0.2319], ["Si", 0.3333, 0.6667, 0.2319], ["Si", 0.3333, 0.1667, 0.2319], ["Si", 0.5, 0.5, 0.2319], ["Si", 0.6667, 0.8333, 0.2319], ["Si", 0.5, 1.0, 0.2319], ["Si", 0.6667, 0.3333, 0.2319], ["Si", 0.8333, 0.6667, 0.2319], ["Si", 0.8333, 0.1667, 0.2319], ["C", 0.1667, 0.6667, 0.2465], ["C", 0.3333, 0.0, 0.2465], ["C", 0.1667, 0.1667, 0.2465], ["C", 0.3333, 0.5, 0.2465], ["C", 0.5, 0.8333, 0.2465], ["C", 0.5, 0.3333, 0.2465], ["C", 0.6667, 0.6667, 0.2465], ["C", 0.8333, 0.0, 0.2465], ["C", 0.6667, 0.1667, 0.2465], ["C", 0.8333, 0.5, 0.2465], ["C", 0.0, 0.8333, 0.2465], ["C", 0.0, 0.3333, 0.2465], ["H", 0.1667, 0.6667, 0.2711], ["H", 0.3333, 0.0, 0.2711], ["H", 0.1667, 0.1667, 0.2711], ["H", 0.3333, 0.5, 0.2711], ["H", 0.5, 0.8333, 0.2711], ["H", 0.5, 0.3333, 0.2711], ["H", 0.6667, 0.6667, 0.2711], ["H", 0.8333, 0.0, 0.2711], ["H", 0.6667, 0.1667, 0.2711], ["H", 0.8333, 0.5, 0.2711], ["H", 0.0, 0.8333, 0.2711], ["H", 0.0, 0.3333, 0.2711], ["O", 0.8272, 0.1508, 0.6699], ["Ti", 0.8187, 0.3523, 0.7348], ["O", 0.3344, 0.0148, 0.7139], ["Mg", 0.8719, 0.7096, 0.7563], ["O", 0.3695, 0.673, 0.8729], ["O", 0.166, 0.3258, 0.9614], ["Ti", 0.4942, 0.6625, 0.6999], ["Mg", 0.1543, 0.151, 0.9377], ["O", 0.8212, 0.003, 0.724], ["Mg", 0.6653, 0.0083, 0.6972], ["Ti", 0.4844, 0.1216, 0.8584], ["O", 0.6929, 0.8536, 0.9632], ["Mg", 0.0032, 0.6571, 0.8259], ["Mg", 0.5355, 0.4684, 0.7544], ["O", 0.3269, 0.6591, 0.9613], ["O", 0.5414, 0.3014, 0.7734], ["O", 0.5661, 0.1406, 0.8152], ["Mg", 0.5077, 0.8521, 0.8975], ["Ti", 0.6607, 0.7005, 0.8046], ["Mg", 0.5309, 0.8219, 0.7627], ["O", 0.3284, 0.1686, 0.6686], ["O", 0.6545, 0.0266, 0.7714], ["O", 0.7142, 0.5759, 0.7855], ["Mg", 0.3264, 0.4961, 0.9399], ["O", 0.273, 0.3272, 0.8605], ["Mg", 0.7775, 0.4179, 0.8744], ["O", 0.0242, 0.696, 0.9127], ["O", 0.0441, 0.7362, 0.7827], ["O", 0.6611, 0.8297, 0.6697], ["Ti", 0.0106, 0.8345, 0.9343], ["O", 0.0313, 0.1743, 0.7621], ["Ti", 0.3882, 0.7625, 0.8364], ["O", 0.0578, 0.3664, 0.8475], ["Mg", 0.1508, 0.4988, 0.6971], ["O", 0.8438, 0.6753, 0.9611], ["O", 0.8322, 0.6719, 0.6691], ["O", 0.4946, 0.3384, 0.7155], ["O", 0.1306, 0.0925, 0.8071], ["O", 0.6368, 0.7663, 0.908], ["O", 0.0018, 0.8103, 0.849], ["O", 0.178, 0.9947, 0.9151], ["O", 0.9708, 0.3445, 0.7203], ["O", 0.1654, 0.8405, 0.6694], ["O", 0.3144, 0.3579, 0.7758], ["O", 0.5816, 0.3256, 0.8548], ["Ti", 0.3569, 0.0178, 0.9317], ["Ti", 0.1556, 0.6732, 0.7635], ["Mg", 0.8254, 0.8403, 0.6968], ["O", 0.1805, 0.1526, 0.7205], ["Ti", 0.6176, 0.6026, 0.9247], ["O", 0.3224, 0.8521, 0.911], ["Ti", 0.5073, 0.1254, 0.7741], ["O", 0.842, 0.1761, 0.9615], ["Mg", 0.3234, 0.3366, 0.6948], ["O", 0.3236, 0.1556, 0.9611], ["O", 0.4963, 0.0223, 0.9618], ["O", 0.6464, 0.328, 0.6688], ["O", 0.4487, 0.4865, 0.9061], ["O", 0.3106, 0.0383, 0.7768], ["O", 0.3348, 0.6702, 0.6695], ["O", 0.5062, 0.627, 0.7735], ["Mg", 0.1692, 0.8536, 0.8776], ["Mg", 0.1812, 0.6733, 0.9353], ["O", 0.7342, 0.5522, 0.9015], ["O", 0.0054, 0.0004, 0.6704], ["Mg", 0.994, 0.6649, 0.6947], ["O", 0.4984, 0.8239, 0.7179], ["O", 0.3008, 0.0417, 0.8531], ["O", 0.4956, 0.5071, 0.6686], ["O", 0.6888, 0.0243, 0.9125], ["Mg", 0.942, 0.3502, 0.8094], ["O", 0.1612, 0.4701, 0.9106], ["Ti", 0.1554, 0.9934, 0.6999], ["O", 0.0001, 0.8423, 0.7197], ["Ti", 0.2251, 0.4618, 0.867], ["O", 0.3359, 0.7396, 0.7788], ["O", 0.9888, 0.1617, 0.9149], ["O", 0.5091, 0.5248, 0.9627], ["Ti", 0.99, 0.3205, 0.9291], ["O", 0.8103, 0.8575, 0.7806], ["O", 0.164, 0.6785, 0.7216], ["Mg", 0.6709, 0.5067, 0.6929], ["O", 0.8143, 0.3432, 0.7755], ["O", 0.6314, 0.1784, 0.7242], ["O", 0.5018, 0.0097, 0.6697], ["O", 0.2199, 0.7681, 0.8352], ["O", 0.9969, 0.9906, 0.9626], ["Mg", 0.8226, 0.7404, 0.8724], ["O", 0.1577, 0.3316, 0.6708], ["Mg", 0.1769, 0.9396, 0.8155], ["Ti", 0.305, 0.5256, 0.7838], ["O", 0.8966, 0.8725, 0.9091], ["O", 0.0117, 0.5204, 0.6689], ["O", 0.8321, 0.5293, 0.7249], ["Ti", 0.8406, 0.0386, 0.7682], ["O", 0.8473, 0.3464, 0.9105], ["Mg", 0.6909, 0.391, 0.8072], ["O", 0.865, 0.4615, 0.8339], ["O", 0.6498, 0.6573, 0.7187], ["O", 0.4987, 0.1387, 0.9048], ["O", 0.8756, 0.132, 0.8125], ["O", 0.3385, 0.513, 0.7184], ["Mg", 0.3343, 0.8367, 0.6953], ["O", 0.6843, 0.3439, 0.9609], ["O", 0.3189, 0.5513, 0.824], ["O", 0.1693, 0.837, 0.963], ["O", 0.6534, 0.6344, 0.8435], ["O", 0.5708, 0.8172, 0.8146], ["O", 0.1126, 0.4929, 0.7786], ["Mg", 0.846, 0.5091, 0.9371], ["Ti", 0.1944, 0.1649, 0.7695], ["Mg", 0.0662, 0.187, 0.836], ["O", 0.5156, 0.9531, 0.8567], ["Mg", 0.6674, 0.0285, 0.8204], ["O", 0.0092, 0.4987, 0.9608], ["Ti", 0.4966, 0.1845, 0.6976], ["Mg", 0.9838, 0.1773, 0.7009], ["Ti", 0.7986, 0.9645, 0.9294], ["Mg", 0.6697, 0.1785, 0.935], ["Mg", 0.4946, 0.4436, 0.8643]]}, "structure_after_r2scan": {"lattice_angstrom": [[9.228, 5.328, 0.0], [-9.228, 5.328, 0.0], [0.0, 0.0, 43.425]], "sites_fractional": [["Si", 0.9985, 0.5013, 0.6317], ["Si", 0.1641, 0.8335, 0.6308], ["Si", 0.998, 0.9992, 0.6314], ["Si", 0.1613, 0.3323, 0.632], ["Si", 0.3312, 0.6671, 0.6313], ["Si", 0.3303, 0.1668, 0.6304], ["Si", 0.4967, 0.5009, 0.6305], ["Si", 0.6642, 0.8327, 0.6314], ["Si", 0.4988, 0.0016, 0.6316], ["Si", 0.6624, 0.3312, 0.6312], ["Si", 0.8305, 0.6662, 0.6312], ["Si", 0.83, 0.1641, 0.6325], ["C", 0.1658, 0.668, 0.6167], ["C", 0.3317, 0.0003, 0.6169], ["C", 0.1637, 0.1667, 0.6171], ["C", 0.3293, 0.4992, 0.6171], ["C", 0.4984, 0.8343, 0.6173], ["C", 0.4971, 0.3336, 0.6166], ["C", 0.6644, 0.6666, 0.6167], ["C", 0.8317, 0.9986, 0.6171], ["C", 0.665, 0.1664, 0.6171], ["C", 0.8301, 0.4989, 0.6173], ["C", 0.9977, 0.8329, 0.6168], ["C", 0.9963, 0.3326, 0.6175], ["Si", 0.1667, 0.667, 0.5733], ["Si", 0.3332, 0.9999, 0.5732], ["Si", 0.1659, 0.1667, 0.5733], ["Si", 0.3322, 0.4996, 0.5734], ["Si", 0.4998, 0.8336, 0.5734], ["Si", 0.4995, 0.3334, 0.5731], ["Si", 0.6664, 0.6667, 0.5732], ["Si", 0.8331, 0.9996, 0.5735], ["Si", 0.6666, 0.1666, 0.5735], ["Si", 0.8326, 0.4995, 0.5735], ["Si", 0.9994, 0.8331, 0.5732], ["Si", 0.9992, 0.333, 0.5737], ["C", 0.1667, 0.5, 0.5587], ["C", 0.3333, 0.8333, 0.5587], ["C", 0.1667, 1.0, 0.5587], ["C", 0.3333, 0.3333, 0.5587], ["C", 0.5, 0.6667, 0.5587], ["C", 0.5, 0.1667, 0.5587], ["C", 0.6667, 0.5, 0.5587], ["C", 0.8333, 0.8333, 0.5587], ["C", 0.6667, 1.0, 0.5587], ["C", 0.8333, 0.3333, 0.5587], ["C", 0.0, 0.6667, 0.5587], ["C", 0.0, 0.1667, 0.5587], ["Si", 0.1667, 0.5, 0.5151], ["Si", 0.3333, 0.8333, 0.5151], ["Si", 0.1667, 1.0, 0.5151], ["Si", 0.3333, 0.3333, 0.5151], ["Si", 0.5, 0.6667, 0.5151], ["Si", 0.5, 0.1667, 0.5151], ["Si", 0.6667, 0.5, 0.5151], ["Si", 0.8333, 0.8333, 0.5151], ["Si", 0.6667, 1.0, 0.5151], ["Si", 0.8333, 0.3333, 0.5151], ["Si", 0.0, 0.6667, 0.5151], ["Si", 0.0, 0.1667, 0.5151], ["C", 0.1667, 0.6667, 0.5006], ["C", 0.3333, 0.0, 0.5006], ["C", 0.1667, 0.1667, 0.5006], ["C", 0.3333, 0.5, 0.5006], ["C", 0.5, 0.8333, 0.5006], ["C", 0.5, 0.3333, 0.5006], ["C", 0.6667, 0.6667, 0.5006], ["C", 0.8333, 0.0, 0.5006], ["C", 0.6667, 0.1667, 0.5006], ["C", 0.8333, 0.5, 0.5006], ["C", 0.0, 0.8333, 0.5006], ["C", 0.0, 0.3333, 0.5006], ["Si", 0.1667, 0.6667, 0.4571], ["Si", 0.3333, 0.0, 0.4571], ["Si", 0.1667, 0.1667, 0.4571], ["Si", 0.3333, 0.5, 0.4571], ["Si", 0.5, 0.8333, 0.4571], ["Si", 0.5, 0.3333, 0.4571], ["Si", 0.6667, 0.6667, 0.4571], ["Si", 0.8333, 0.0, 0.4571], ["Si", 0.6667, 0.1667, 0.4571], ["Si", 0.8333, 0.5, 0.4571], ["Si", 0.0, 0.8333, 0.4571], ["Si", 0.0, 0.3333, 0.4571], ["C", 1.0, 0.5, 0.4428], ["C", 0.1667, 0.8333, 0.4428], ["C", 0.0, 0.0, 0.4428], ["C", 0.1667, 0.3333, 0.4428], ["C", 0.3333, 0.6667, 0.4428], ["C", 0.3333, 0.1667, 0.4428], ["C", 0.5, 0.5, 0.4428], ["C", 0.6667, 0.8333, 0.4428], ["C", 0.5, 1.0, 0.4428], ["C", 0.6667, 0.3333, 0.4428], ["C", 0.8333, 0.6667, 0.4428], ["C", 0.8333, 0.1667, 0.4428], ["Si", 1.0, 0.5, 0.3991], ["Si", 0.1667, 0.8333, 0.3991], ["Si", 0.0, 0.0, 0.3991], ["Si", 0.1667, 0.3333, 0.3991], ["Si", 0.3333, 0.6667, 0.3991], ["Si", 0.3333, 0.1667, 0.3991], ["Si", 0.5, 0.5, 0.3991], ["Si", 0.6667, 0.8333, 0.3991], ["Si", 0.5, 1.0, 0.3991], ["Si", 0.6667, 0.3333, 0.3991], ["Si", 0.8333, 0.6667, 0.3991], ["Si", 0.8333, 0.1667, 0.3991], ["C", 0.1667, 0.6667, 0.3846], ["C", 0.3333, 0.0, 0.3846], ["C", 0.1667, 0.1667, 0.3846], ["C", 0.3333, 0.5, 0.3846], ["C", 0.5, 0.8333, 0.3846], ["C", 0.5, 0.3333, 0.3846], ["C", 0.6667, 0.6667, 0.3846], ["C", 0.8333, 0.0, 0.3846], ["C", 0.6667, 0.1667, 0.3846], ["C", 0.8333, 0.5, 0.3846], ["C", 0.0, 0.8333, 0.3846], ["C", 0.0, 0.3333, 0.3846], ["H", 0.1667, 0.6667, 0.36], ["H", 0.3333, 0.0, 0.36], ["H", 0.1667, 0.1667, 0.36], ["H", 0.3333, 0.5, 0.36], ["H", 0.5, 0.8333, 0.36], ["H", 0.5, 0.3333, 0.36], ["H", 0.6667, 0.6667, 0.36], ["H", 0.8333, 0.0, 0.36], ["H", 0.6667, 0.1667, 0.36], ["H", 0.8333, 0.5, 0.36], ["H", 0.0, 0.8333, 0.36], ["H", 0.0, 0.3333, 0.36], ["Si", 0.0024, 0.4988, 0.9993], ["Si", 0.1682, 0.8342, 0.0009], ["Si", 0.0002, 0.9984, 0.0009], ["Si", 0.1669, 0.3311, 0.0], ["Si", 0.3339, 0.666, 0.9987], ["Si", 0.3341, 0.1651, 0.9989], ["Si", 0.5022, 0.503, 0.0004], ["Si", 0.6714, 0.8369, 0.0], ["Si", 0.4996, 0.0018, 0.9994], ["Si", 0.6692, 0.3344, 0.9982], ["Si", 0.8359, 0.6676, 0.9999], ["Si", 0.8348, 0.1664, 1.0], ["C", 0.1678, 0.6663, 0.0139], ["C", 0.3344, 0.0005, 0.0147], ["C", 0.1681, 0.166, 0.0141], ["C", 0.3334, 0.4995, 0.0141], ["C", 0.501, 0.834, 0.013], ["C", 0.5015, 0.3338, 0.013], ["C", 0.6696, 0.6685, 0.0142], ["C", 0.836, 0.0022, 0.015], ["C", 0.668, 0.1671, 0.0137], ["C", 0.8356, 0.5003, 0.0137], ["C", 0.001, 0.8331, 0.0148], ["C", 0.0012, 0.333, 0.0141], ["Si", 0.1667, 0.6663, 0.0577], ["Si", 0.3336, 0.0002, 0.0579], ["Si", 0.1671, 0.1666, 0.0578], ["Si", 0.333, 0.4998, 0.0577], ["Si", 0.4999, 0.8334, 0.0573], ["Si", 0.5002, 0.3331, 0.0572], ["Si", 0.6673, 0.667, 0.0578], ["Si", 0.8338, 0.0006, 0.0582], ["Si", 0.6668, 0.1667, 0.0575], ["Si", 0.8337, 0.4999, 0.0575], ["Si", 1.0, 0.833, 0.0582], ["Si", 0.0001, 0.3332, 0.0578], ["C", 0.1667, 0.5, 0.0724], ["C", 0.3333, 0.8333, 0.0724], ["C", 0.1667, 1.0, 0.0724], ["C", 0.3333, 0.3333, 0.0724], ["C", 0.5, 0.6667, 0.0724], ["C", 0.5, 0.1667, 0.0724], ["C", 0.6667, 0.5, 0.0724], ["C", 0.8333, 0.8333, 0.0724], ["C", 0.6667, 1.0, 0.0724], ["C", 0.8333, 0.3333, 0.0724], ["C", 0.0, 0.6667, 0.0724], ["C", 0.0, 0.1667, 0.0724], ["Si", 0.1667, 0.5, 0.116], ["Si", 0.3333, 0.8333, 0.116], ["Si", 0.1667, 1.0, 0.116], ["Si", 0.3333, 0.3333, 0.116], ["Si", 0.5, 0.6667, 0.116], ["Si", 0.5, 0.1667, 0.116], ["Si", 0.6667, 0.5, 0.116], ["Si", 0.8333, 0.8333, 0.116], ["Si", 0.6667, 1.0, 0.116], ["Si", 0.8333, 0.3333, 0.116], ["Si", 0.0, 0.6667, 0.116], ["Si", 0.0, 0.1667, 0.116], ["C", 0.1667, 0.6667, 0.1305], ["C", 0.3333, 0.0, 0.1305], ["C", 0.1667, 0.1667, 0.1305], ["C", 0.3333, 0.5, 0.1305], ["C", 0.5, 0.8333, 0.1305], ["C", 0.5, 0.3333, 0.1305], ["C", 0.6667, 0.6667, 0.1305], ["C", 0.8333, 0.0, 0.1305], ["C", 0.6667, 0.1667, 0.1305], ["C", 0.8333, 0.5, 0.1305], ["C", 0.0, 0.8333, 0.1305], ["C", 0.0, 0.3333, 0.1305], ["Si", 0.1667, 0.6667, 0.174], ["Si", 0.3333, 0.0, 0.174], ["Si", 0.1667, 0.1667, 0.174], ["Si", 0.3333, 0.5, 0.174], ["Si", 0.5, 0.8333, 0.174], ["Si", 0.5, 0.3333, 0.174], ["Si", 0.6667, 0.6667, 0.174], ["Si", 0.8333, 0.0, 0.174], ["Si", 0.6667, 0.1667, 0.174], ["Si", 0.8333, 0.5, 0.174], ["Si", 0.0, 0.8333, 0.174], ["Si", 0.0, 0.3333, 0.174], ["C", 1.0, 0.5, 0.1883], ["C", 0.1667, 0.8333, 0.1883], ["C", 0.0, 0.0, 0.1883], ["C", 0.1667, 0.3333, 0.1883], ["C", 0.3333, 0.6667, 0.1883], ["C", 0.3333, 0.1667, 0.1883], ["C", 0.5, 0.5, 0.1883], ["C", 0.6667, 0.8333, 0.1883], ["C", 0.5, 1.0, 0.1883], ["C", 0.6667, 0.3333, 0.1883], ["C", 0.8333, 0.6667, 0.1883], ["C", 0.8333, 0.1667, 0.1883], ["Si", 1.0, 0.5, 0.2319], ["Si", 0.1667, 0.8333, 0.2319], ["Si", 0.0, 0.0, 0.2319], ["Si", 0.1667, 0.3333, 0.2319], ["Si", 0.3333, 0.6667, 0.2319], ["Si", 0.3333, 0.1667, 0.2319], ["Si", 0.5, 0.5, 0.2319], ["Si", 0.6667, 0.8333, 0.2319], ["Si", 0.5, 1.0, 0.2319], ["Si", 0.6667, 0.3333, 0.2319], ["Si", 0.8333, 0.6667, 0.2319], ["Si", 0.8333, 0.1667, 0.2319], ["C", 0.1667, 0.6667, 0.2465], ["C", 0.3333, 0.0, 0.2465], ["C", 0.1667, 0.1667, 0.2465], ["C", 0.3333, 0.5, 0.2465], ["C", 0.5, 0.8333, 0.2465], ["C", 0.5, 0.3333, 0.2465], ["C", 0.6667, 0.6667, 0.2465], ["C", 0.8333, 0.0, 0.2465], ["C", 0.6667, 0.1667, 0.2465], ["C", 0.8333, 0.5, 0.2465], ["C", 0.0, 0.8333, 0.2465], ["C", 0.0, 0.3333, 0.2465], ["H", 0.1667, 0.6667, 0.2711], ["H", 0.3333, 0.0, 0.2711], ["H", 0.1667, 0.1667, 0.2711], ["H", 0.3333, 0.5, 0.2711], ["H", 0.5, 0.8333, 0.2711], ["H", 0.5, 0.3333, 0.2711], ["H", 0.6667, 0.6667, 0.2711], ["H", 0.8333, 0.0, 0.2711], ["H", 0.6667, 0.1667, 0.2711], ["H", 0.8333, 0.5, 0.2711], ["H", 0.0, 0.8333, 0.2711], ["H", 0.0, 0.3333, 0.2711], ["O", 0.8236, 0.1476, 0.6696], ["Ti", 0.8169, 0.3439, 0.7339], ["O", 0.326, 0.0113, 0.7139], ["Mg", 0.8637, 0.7004, 0.7562], ["O", 0.3558, 0.6511, 0.8733], ["O", 0.1628, 0.3233, 0.9616], ["Ti", 0.4932, 0.6593, 0.6996], ["Mg", 0.1598, 0.1512, 0.9376], ["O", 0.8253, 0.002, 0.7242], ["Mg", 0.6638, 0.0045, 0.6971], ["Ti", 0.4837, 0.1086, 0.8585], ["O", 0.6927, 0.8542, 0.9629], ["Mg", 0.991, 0.6521, 0.8256], ["Mg", 0.5249, 0.4441, 0.7575], ["O", 0.3226, 0.6545, 0.9611], ["O", 0.5239, 0.2793, 0.7775], ["O", 0.5915, 0.1378, 0.8185], ["Mg", 0.4999, 0.8318, 0.8992], ["Ti", 0.652, 0.6821, 0.8051], ["Mg", 0.5273, 0.8049, 0.7626], ["O", 0.3271, 0.1667, 0.6687], ["O", 0.6521, 0.0087, 0.7721], ["O", 0.7118, 0.5625, 0.7859], ["Mg", 0.32, 0.4916, 0.9391], ["O", 0.262, 0.3061, 0.8569], ["Mg", 0.7756, 0.4078, 0.874], ["O", 0.0183, 0.6905, 0.9132], ["O", 0.0414, 0.7323, 0.7821], ["O", 0.6598, 0.8283, 0.6696], ["Ti", 0.0036, 0.8285, 0.9346], ["O", 0.0198, 0.1907, 0.7643], ["Ti", 0.378, 0.7461, 0.8378], ["O", 0.0452, 0.34, 0.8461], ["Mg", 0.1502, 0.4968, 0.696], ["O", 0.8461, 0.6706, 0.9616], ["O", 0.8295, 0.6675, 0.6693], ["O", 0.4916, 0.3326, 0.7165], ["O", 0.1337, 0.069, 0.7997], ["O", 0.6042, 0.7169, 0.9068], ["O", 0.9797, 0.7925, 0.8514], ["O", 0.1726, 0.9883, 0.9146], ["O", 0.97, 0.3403, 0.7193], ["O", 0.1619, 0.8383, 0.6693], ["O", 0.3066, 0.3527, 0.7738], ["O", 0.5776, 0.3121, 0.8549], ["Ti", 0.3513, 0.008, 0.9317], ["Ti", 0.1524, 0.669, 0.7629], ["Mg", 0.8228, 0.8365, 0.6964], ["O", 0.1675, 0.1502, 0.7193], ["Ti", 0.5948, 0.5638, 0.9236], ["O", 0.3171, 0.8427, 0.9113], ["Ti", 0.5346, 0.1179, 0.7761], ["O", 0.8383, 0.166, 0.9614], ["Mg", 0.3228, 0.3346, 0.6942], ["O", 0.3227, 0.1506, 0.9611], ["O", 0.4939, 0.0166, 0.9616], ["O", 0.643, 0.3245, 0.6692], ["O", 0.4221, 0.4347, 0.9071], ["O", 0.3519, 0.9865, 0.7783], ["O", 0.3331, 0.6688, 0.6694], ["O", 0.5007, 0.6093, 0.7746], ["Mg", 0.1574, 0.8497, 0.8765], ["Mg", 0.1752, 0.6705, 0.9362], ["O", 0.7282, 0.534, 0.9014], ["O", 0.002, 0.9972, 0.6699], ["Mg", 0.99, 0.6587, 0.6945], ["O", 0.4976, 0.8203, 0.718], ["O", 0.3006, 0.0317, 0.8509], ["O", 0.4943, 0.5039, 0.6687], ["O", 0.6866, 0.0082, 0.9122], ["Mg", 0.9305, 0.3317, 0.8088], ["O", 0.1551, 0.4601, 0.9097], ["Ti", 0.1504, 0.9862, 0.6987], ["O", 0.9985, 0.8387, 0.7194], ["Ti", 0.2111, 0.4386, 0.8653], ["O", 0.3313, 0.7173, 0.7769], ["O", 0.9908, 0.1592, 0.9156], ["O", 0.5007, 0.5184, 0.9629], ["Ti", 0.9897, 0.3186, 0.9296], ["O", 0.7987, 0.8416, 0.7791], ["O", 0.1601, 0.6741, 0.7212], ["Mg", 0.667, 0.5029, 0.6935], ["O", 0.7977, 0.3156, 0.7745], ["O", 0.6308, 0.1693, 0.7236], ["O", 0.498, 0.007, 0.67], ["O", 0.2109, 0.7563, 0.8347], ["O", 0.998, 0.9909, 0.9627], ["Mg", 0.8005, 0.7231, 0.8747], ["O", 0.1566, 0.3296, 0.6703], ["Mg", 0.202, 0.9326, 0.8105], ["Ti", 0.2932, 0.5173, 0.7833], ["O", 0.881, 0.8643, 0.9109], ["O", 0.0091, 0.5167, 0.6687], ["O", 0.8295, 0.5225, 0.7251], ["Ti", 0.8326, 0.025, 0.769], ["O", 0.8432, 0.3364, 0.9105], ["Mg", 0.6819, 0.3778, 0.809], ["O", 0.863, 0.4512, 0.833], ["O", 0.6502, 0.6579, 0.7184], ["O", 0.4947, 0.1272, 0.9045], ["O", 0.8705, 0.1044, 0.813], ["O", 0.3352, 0.5097, 0.7176], ["Mg", 0.3327, 0.8335, 0.6956], ["O", 0.6818, 0.3387, 0.9608], ["O", 0.3013, 0.5353, 0.8236], ["O", 0.1671, 0.8347, 0.9628], ["O", 0.636, 0.6088, 0.8435], ["O", 0.5605, 0.7977, 0.8157], ["O", 0.1004, 0.486, 0.7776], ["Mg", 0.843, 0.5027, 0.9371], ["Ti", 0.172, 0.17, 0.7644], ["Mg", 0.0696, 0.1635, 0.8321], ["O", 0.505, 0.9329, 0.8581], ["Mg", 0.6657, 0.0051, 0.8239], ["O", 0.0061, 0.4927, 0.9608], ["Ti", 0.4935, 0.1794, 0.6978], ["Mg", 0.982, 0.1736, 0.6987], ["Ti", 0.8118, 0.9773, 0.9321], ["Mg", 0.6655, 0.1691, 0.9348], ["Mg", 0.4776, 0.4163, 0.8641]]}, "definitions": "The barrier for holes is the channel's valence edge less the insulator's, and that for electrons is the insulator's conduction edge less the channel's. By our own rule, the glass's valence edge passes over one filled level for every 20 anions, which in oxides usually puts it 0.2 to 0.7 eV under the highest, and with nitrogen can put it further. Its conduction edge passes over up to as many empty levels that are spread over fewer than ten atoms.", "run_times": ["r²SCAN and HSE06 on the channel's crystal (8 atoms): 8 s on 16 vCPUs (Intel Xeon).", "melt, quench and vibrations of the glass with PET-MAD, 6 runs (120 atoms): 4,976 to 8,808 s each on 4 vCPUs (AMD EPYC).", "r²SCAN relaxation of the glass in the DFT code, 6 runs (120 atoms): 245 to 860 s each on 16 vCPUs (AMD EPYC, Intel Xeon).", "levels of the glass in the DFT code, once with HSE06 and twice with dielectric-dependent PBE0, 6 runs (120 atoms): 356 to 1,437 s each on 16 vCPUs (AMD EPYC, Intel Xeon).", "melt and quench of the insulator on the channel with PET-MAD, 10 runs (288 atoms): 766 to 1,817 s each on 16 vCPUs (AMD EPYC, Intel Xeon).", "r²SCAN relaxation of the stack in the DFT code, 10 runs (384 atoms): 194 to 613 s each on 16 vCPUs (AMD EPYC, Intel Xeon)."]}